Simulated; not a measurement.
{"series": "the step X• + HCl → X–Cl + H (X is the site's own atom), at the dangling bonds in a stack of SiO₂ on strained Si₀.₇₅Ge₀.₂₅(110)", "what_changes": "the site", "about": "These values are gathered from the members' own records, and the series may have further members that aren't given here. A pair of members is compared in the methods that have both. The methods disagree on it if two put it in opposite orders, each by more than any stated margin, and it's otherwise too close to tell if one is within that margin. Signs are counted likewise. A percentage is null where the mean size is within the margin. Agreement between methods doesn't show that they're right.", "quantities": [{"quantity": "the barrier from the start, in eV", "methods_and_checks": ["Plane-wave PAW DFT, with waves that fade out about a cutoff of 510 eV and end at 561, the one k-point (¼, ¼, ¼) and 0.01 eV of Gaussian smearing. A learned potential proposed each route, and r²SCAN and HSE06 each relaxed its ends and its elastic band, unless a member's note says otherwise. The other hybrids are single points on HSE06's path, and the other functionals on r²SCAN's. Each member has its own lowest route, so the partner atoms can differ, as well as what the series changes. A route has a start and an end. Each is this route's own local minimum, with the reactants or the products side by side, and their lowest form can lie well under it. A site alone was relaxed once from the clean stack's structure, with no search for lower forms. Against 10 measured activation energies of H₂'s reaction with dangling bonds and of the H's loss, with zero-point terms, HSE06 was 0.35 eV off on average (16% of their size). That missed our marks, but beat predicting no change between like cases. The others' mean misses were: HISS 0.36 eV (17%), r²SCAN 0.39 eV (18%). At the Si and Ge of a channel, its barriers counted from H₂ in the gas were on average 0.33 eV too low (21%), and its energies to free an H atom 0.48 eV too high (18%). Some of the measured barriers count from H₂ dissolved in the oxide, which could move that first error by 0.1 eV (6%) either way. Those are all in Si, SiGe, SiC or SiO₂, and no other material's, passivant's or step's energy was checked."], "members": [{"member": "a dangling bond on Si, backed by three O, at H127, 4.3 Å into the amorphous SiO₂ from interface 2, strained Si₀.₇₅Ge₀.₂₅(110) under SiO₂", "note": "In HSE06 and r²SCAN the program warned that an end may lie above its minimum, which would make the barrier from it too low. In HSE06 and r²SCAN the top still has the start's bonds unstretched. They change between other images, where a top of their own wasn't climbed, and could be higher.", "HSE06": 0.73, "HISS": 0.93, "LC-ωPBE": 1.19, "r²SCAN": 0.66, "r²SCAN+rVV10": 0.65}, {"member": "a dangling bond on Si, backed by three Si (a centre of the Pb family), at H121, 0.9 Å into the Si₀.₇₅Ge₀.₂₅ from interface 1, strained Si₀.₇₅Ge₀.₂₅(110) under SiO₂", "note": "In HSE06 and r²SCAN the H that is given off ends bonded to Si112, and not as a free atom.", "HSE06": 0.27, "HISS": 0.31, "LC-ωPBE": 0.38, "r²SCAN": 0.18, "r²SCAN+rVV10": 0.18, "RPBE": 0.21}, {"member": "a dangling bond on Si, backed by two O and one Si, at H123, 1.4 Å into the amorphous SiO₂ from interface 1, strained Si₀.₇₅Ge₀.₂₅(110) under SiO₂", "HSE06": 0.64, "HISS": 0.77, "LC-ωPBE": 0.86, "r²SCAN": 0.57, "r²SCAN+rVV10": 0.58, "RPBE": 0.49}], "agreement": {"margin": 0.05, "all methods": {"on_each_member's_sign": {"agree": 3, "disagree": 0}, "on_each_pair's_order": {"agree": 3, "disagree": 0}}, "HISS against HSE06": {"on_each_member's_sign": {"agree": 3, "disagree": 0}, "on_each_pair's_order": {"agree": 3, "disagree": 0}, "mean_difference": 0.123, "mean_absolute_difference_as_percent_of_the_mean_size": 22.6, "mean_absolute_difference_in_changes_between_members_as_percent_of_their_mean_size": 34.8}, "LC-ωPBE against HSE06": {"on_each_member's_sign": {"agree": 3, "disagree": 0}, "on_each_pair's_order": {"agree": 3, "disagree": 0}, "mean_difference": 0.263, "mean_absolute_difference_as_percent_of_the_mean_size": 48.2, "mean_absolute_difference_in_changes_between_members_as_percent_of_their_mean_size": 76.1}, "r²SCAN against HSE06": {"on_each_member's_sign": {"agree": 3, "disagree": 0}, "on_each_pair's_order": {"agree": 3, "disagree": 0}, "mean_difference": -0.0767, "mean_absolute_difference_as_percent_of_the_mean_size": 14.0, "mean_absolute_difference_in_changes_between_members_as_percent_of_their_mean_size": 4.3}, "r²SCAN+rVV10 against HSE06": {"on_each_member's_sign": {"agree": 3, "disagree": 0}, "on_each_pair's_order": {"agree": 3, "disagree": 0}, "mean_difference": -0.0767, "mean_absolute_difference_as_percent_of_the_mean_size": 14.0, "mean_absolute_difference_in_changes_between_members_as_percent_of_their_mean_size": 6.5}, "RPBE against HSE06": {"on_each_member's_sign": {"agree": 2, "disagree": 0}, "on_each_pair's_order": {"agree": 1, "disagree": 0}, "mean_difference": -0.105, "mean_absolute_difference_as_percent_of_the_mean_size": 23.1, "mean_absolute_difference_in_changes_between_members_as_percent_of_their_mean_size": 24.3}}}, {"quantity": "the reverse barrier, in eV", "methods_and_checks": ["Plane-wave PAW DFT, with waves that fade out about a cutoff of 510 eV and end at 561, the one k-point (¼, ¼, ¼) and 0.01 eV of Gaussian smearing. A learned potential proposed each route, and r²SCAN and HSE06 each relaxed its ends and its elastic band, unless a member's note says otherwise. The other hybrids are single points on HSE06's path, and the other functionals on r²SCAN's. Each member has its own lowest route, so the partner atoms can differ, as well as what the series changes. A route has a start and an end. Each is this route's own local minimum, with the reactants or the products side by side, and their lowest form can lie well under it. A site alone was relaxed once from the clean stack's structure, with no search for lower forms. Against 10 measured activation energies of H₂'s reaction with dangling bonds and of the H's loss, with zero-point terms, HSE06 was 0.35 eV off on average (16% of their size). That missed our marks, but beat predicting no change between like cases. The others' mean misses were: HISS 0.36 eV (17%), r²SCAN 0.39 eV (18%). At the Si and Ge of a channel, its barriers counted from H₂ in the gas were on average 0.33 eV too low (21%), and its energies to free an H atom 0.48 eV too high (18%). Some of the measured barriers count from H₂ dissolved in the oxide, which could move that first error by 0.1 eV (6%) either way. Those are all in Si, SiGe, SiC or SiO₂, and no other material's, passivant's or step's energy was checked."], "members": [{"member": "a dangling bond on Si, backed by three O, at H127, 4.3 Å into the amorphous SiO₂ from interface 2, strained Si₀.₇₅Ge₀.₂₅(110) under SiO₂", "note": "In HSE06 and r²SCAN the program warned that an end may lie above its minimum, which would make the barrier from it too low. In HSE06 and r²SCAN the top still has the start's bonds unstretched. They change between other images, where a top of their own wasn't climbed, and could be higher.", "HSE06": 1.59, "HISS": 1.87, "LC-ωPBE": 2.1, "r²SCAN": 1.49, "r²SCAN+rVV10": 1.49}, {"member": "a dangling bond on Si, backed by two O and one Si, at H123, 1.4 Å into the amorphous SiO₂ from interface 1, strained Si₀.₇₅Ge₀.₂₅(110) under SiO₂", "HSE06": 0.68, "HISS": 0.9, "LC-ωPBE": 1.08, "r²SCAN": 0.61, "r²SCAN+rVV10": 0.62, "RPBE": 0.34}], "agreement": {"margin": 0.05, "all methods": {"on_each_member's_sign": {"agree": 2, "disagree": 0}, "on_each_pair's_order": {"agree": 1, "disagree": 0}}, "HISS against HSE06": {"on_each_member's_sign": {"agree": 2, "disagree": 0}, "on_each_pair's_order": {"agree": 1, "disagree": 0}, "mean_difference": 0.25, "mean_absolute_difference_as_percent_of_the_mean_size": 22.0, "mean_absolute_difference_in_changes_between_members_as_percent_of_their_mean_size": 6.6}, "LC-ωPBE against HSE06": {"on_each_member's_sign": {"agree": 2, "disagree": 0}, "on_each_pair's_order": {"agree": 1, "disagree": 0}, "mean_difference": 0.455, "mean_absolute_difference_as_percent_of_the_mean_size": 40.1, "mean_absolute_difference_in_changes_between_members_as_percent_of_their_mean_size": 12.1}, "r²SCAN against HSE06": {"on_each_member's_sign": {"agree": 2, "disagree": 0}, "on_each_pair's_order": {"agree": 1, "disagree": 0}, "mean_difference": -0.085, "mean_absolute_difference_as_percent_of_the_mean_size": 7.5, "mean_absolute_difference_in_changes_between_members_as_percent_of_their_mean_size": 3.3}, "r²SCAN+rVV10 against HSE06": {"on_each_member's_sign": {"agree": 2, "disagree": 0}, "on_each_pair's_order": {"agree": 1, "disagree": 0}, "mean_difference": -0.08, "mean_absolute_difference_as_percent_of_the_mean_size": 7.0, "mean_absolute_difference_in_changes_between_members_as_percent_of_their_mean_size": 4.4}}}, {"quantity": "the reaction energy, in eV", "methods_and_checks": ["Plane-wave PAW DFT, with waves that fade out about a cutoff of 510 eV and end at 561, the one k-point (¼, ¼, ¼) and 0.01 eV of Gaussian smearing. A learned potential proposed each route, and r²SCAN and HSE06 each relaxed its ends and its elastic band, unless a member's note says otherwise. The other hybrids are single points on HSE06's path, and the other functionals on r²SCAN's. Each member has its own lowest route, so the partner atoms can differ, as well as what the series changes. A route has a start and an end. Each is this route's own local minimum, with the reactants or the products side by side, and their lowest form can lie well under it. A site alone was relaxed once from the clean stack's structure, with no search for lower forms. Against 10 measured activation energies of H₂'s reaction with dangling bonds and of the H's loss, with zero-point terms, HSE06 was 0.35 eV off on average (16% of their size). That missed our marks, but beat predicting no change between like cases. The others' mean misses were: HISS 0.36 eV (17%), r²SCAN 0.39 eV (18%). At the Si and Ge of a channel, its barriers counted from H₂ in the gas were on average 0.33 eV too low (21%), and its energies to free an H atom 0.48 eV too high (18%). Some of the measured barriers count from H₂ dissolved in the oxide, which could move that first error by 0.1 eV (6%) either way. Those are all in Si, SiGe, SiC or SiO₂, and no other material's, passivant's or step's energy was checked."], "members": [{"member": "a dangling bond on Si, backed by three O, at H127, 4.3 Å into the amorphous SiO₂ from interface 2, strained Si₀.₇₅Ge₀.₂₅(110) under SiO₂", "note": "In HSE06 and r²SCAN the program warned that an end may lie above its minimum, which would make the barrier from it too low. In HSE06 and r²SCAN the top still has the start's bonds unstretched. They change between other images, where a top of their own wasn't climbed, and could be higher.", "HSE06": -0.87, "HISS": -0.94, "LC-ωPBE": -0.91, "r²SCAN": -0.83, "r²SCAN+rVV10": -0.84, "RPBE": -0.75}, {"member": "a dangling bond on Si, backed by two O and one Si, at H123, 1.4 Å into the amorphous SiO₂ from interface 1, strained Si₀.₇₅Ge₀.₂₅(110) under SiO₂", "HSE06": -0.04, "HISS": -0.13, "LC-ωPBE": -0.22, "r²SCAN": -0.04, "r²SCAN+rVV10": -0.05, "RPBE": 0.14}], "agreement": {"margin": 0.05, "all methods": {"on_each_member's_sign": {"agree": 1, "disagree": 1}, "on_each_pair's_order": {"agree": 1, "disagree": 0}}, "HISS against HSE06": {"on_each_member's_sign": {"agree": 1, "disagree": 0, "too_close_to_tell": 1}, "on_each_pair's_order": {"agree": 1, "disagree": 0}, "mean_difference": -0.08, "mean_absolute_difference_as_percent_of_the_mean_size": 17.6, "mean_absolute_difference_in_changes_between_members_as_percent_of_their_mean_size": 2.4}, "LC-ωPBE against HSE06": {"on_each_member's_sign": {"agree": 1, "disagree": 0, "too_close_to_tell": 1}, "on_each_pair's_order": {"agree": 1, "disagree": 0}, "mean_difference": -0.11, "mean_absolute_difference_as_percent_of_the_mean_size": 24.2, "mean_absolute_difference_in_changes_between_members_as_percent_of_their_mean_size": 16.9}, "r²SCAN against HSE06": {"on_each_member's_sign": {"agree": 1, "disagree": 0, "too_close_to_tell": 1}, "on_each_pair's_order": {"agree": 1, "disagree": 0}, "mean_difference": 0.02, "mean_absolute_difference_as_percent_of_the_mean_size": 4.4, "mean_absolute_difference_in_changes_between_members_as_percent_of_their_mean_size": 4.8}, "r²SCAN+rVV10 against HSE06": {"on_each_member's_sign": {"agree": 1, "disagree": 0, "too_close_to_tell": 1}, "on_each_pair's_order": {"agree": 1, "disagree": 0}, "mean_difference": 0.01, "mean_absolute_difference_as_percent_of_the_mean_size": 4.4, "mean_absolute_difference_in_changes_between_members_as_percent_of_their_mean_size": 4.8}, "RPBE against HSE06": {"on_each_member's_sign": {"agree": 1, "disagree": 0, "too_close_to_tell": 1}, "on_each_pair's_order": {"agree": 1, "disagree": 0}, "mean_difference": 0.15, "mean_absolute_difference_as_percent_of_the_mean_size": 33.0, "mean_absolute_difference_in_changes_between_members_as_percent_of_their_mean_size": 7.2}}}, {"quantity": "the top's height over the separated reactants, with the site neutral, any molecule in the gas and any carrier at the band edge of Si₀.₇₅Ge₀.₂₅, in eV", "methods_and_checks": ["Plane-wave PAW DFT, with waves that fade out about a cutoff of 510 eV and end at 561, the one k-point (¼, ¼, ¼) and 0.01 eV of Gaussian smearing. A learned potential proposed each route, and r²SCAN and HSE06 each relaxed its ends and its elastic band, unless a member's note says otherwise. The other hybrids are single points on HSE06's path, and the other functionals on r²SCAN's. Each member has its own lowest route, so the partner atoms can differ, as well as what the series changes. A route has a start and an end. Each is this route's own local minimum, with the reactants or the products side by side, and their lowest form can lie well under it. A site alone was relaxed once from the clean stack's structure, with no search for lower forms. Against 10 measured activation energies of H₂'s reaction with dangling bonds and of the H's loss, with zero-point terms, HSE06 was 0.35 eV off on average (16% of their size). That missed our marks, but beat predicting no change between like cases. The others' mean misses were: HISS 0.36 eV (17%), r²SCAN 0.39 eV (18%). At the Si and Ge of a channel, its barriers counted from H₂ in the gas were on average 0.33 eV too low (21%), and its energies to free an H atom 0.48 eV too high (18%). Some of the measured barriers count from H₂ dissolved in the oxide, which could move that first error by 0.1 eV (6%) either way. Those are all in Si, SiGe, SiC or SiO₂, and no other material's, passivant's or step's energy was checked."], "members": [{"member": "a dangling bond on Si, backed by three O, at H127, 4.3 Å into the amorphous SiO₂ from interface 2, strained Si₀.₇₅Ge₀.₂₅(110) under SiO₂", "note": "In HSE06 and r²SCAN the program warned that an end may lie above its minimum, which would make the barrier from it too low. In HSE06 and r²SCAN the top still has the start's bonds unstretched. They change between other images, where a top of their own wasn't climbed, and could be higher.", "HSE06": 1.55, "HISS": 1.64, "LC-ωPBE": 1.95, "r²SCAN": 1.2, "r²SCAN+rVV10": 0.9}, {"member": "a dangling bond on Si, backed by three Si (a centre of the Pb family), at H121, 0.9 Å into the Si₀.₇₅Ge₀.₂₅ from interface 1, strained Si₀.₇₅Ge₀.₂₅(110) under SiO₂", "note": "In HSE06 and r²SCAN the H that is given off ends bonded to Si112, and not as a free atom.", "HSE06": 1.38, "HISS": 1.38, "LC-ωPBE": 1.51, "r²SCAN": 1.04, "r²SCAN+rVV10": 0.74, "RPBE": 1.85}, {"member": "a dangling bond on Si, backed by two O and one Si, at H123, 1.4 Å into the amorphous SiO₂ from interface 1, strained Si₀.₇₅Ge₀.₂₅(110) under SiO₂", "HSE06": 1.33, "HISS": 1.36, "LC-ωPBE": 1.52, "r²SCAN": 1.0, "r²SCAN+rVV10": 0.71, "RPBE": 1.78}], "agreement": {"margin": 0.05, "all methods": {"on_each_member's_sign": {"agree": 3, "disagree": 0}, "on_each_pair's_order": {"agree": 2, "disagree": 0, "too_close_to_tell": 1}}, "HISS against HSE06": {"on_each_member's_sign": {"agree": 3, "disagree": 0}, "on_each_pair's_order": {"agree": 2, "disagree": 0, "too_close_to_tell": 1}, "mean_difference": 0.04, "mean_absolute_difference_as_percent_of_the_mean_size": 2.8, "mean_absolute_difference_in_changes_between_members_as_percent_of_their_mean_size": 40.9}, "LC-ωPBE against HSE06": {"on_each_member's_sign": {"agree": 3, "disagree": 0}, "on_each_pair's_order": {"agree": 2, "disagree": 0, "too_close_to_tell": 1}, "mean_difference": 0.24, "mean_absolute_difference_as_percent_of_the_mean_size": 16.9, "mean_absolute_difference_in_changes_between_members_as_percent_of_their_mean_size": 122.7}, "r²SCAN against HSE06": {"on_each_member's_sign": {"agree": 3, "disagree": 0}, "on_each_pair's_order": {"agree": 2, "disagree": 0, "too_close_to_tell": 1}, "mean_difference": -0.34, "mean_absolute_difference_as_percent_of_the_mean_size": 23.9, "mean_absolute_difference_in_changes_between_members_as_percent_of_their_mean_size": 9.1}, "r²SCAN+rVV10 against HSE06": {"on_each_member's_sign": {"agree": 3, "disagree": 0}, "on_each_pair's_order": {"agree": 2, "disagree": 0, "too_close_to_tell": 1}, "mean_difference": -0.637, "mean_absolute_difference_as_percent_of_the_mean_size": 44.8, "mean_absolute_difference_in_changes_between_members_as_percent_of_their_mean_size": 13.6}, "RPBE against HSE06": {"on_each_member's_sign": {"agree": 2, "disagree": 0}, "on_each_pair's_order": {"agree": 0, "disagree": 0, "too_close_to_tell": 1}, "mean_difference": 0.46, "mean_absolute_difference_as_percent_of_the_mean_size": 33.9, "mean_absolute_difference_in_changes_between_members_as_percent_of_their_mean_size": null}}}, {"quantity": "the reaction energy between the separated reactants and products, in eV", "methods_and_checks": ["Plane-wave PAW DFT, with waves that fade out about a cutoff of 510 eV and end at 561, the one k-point (¼, ¼, ¼) and 0.01 eV of Gaussian smearing. A learned potential proposed each route, and r²SCAN and HSE06 each relaxed its ends and its elastic band, unless a member's note says otherwise. The other hybrids are single points on HSE06's path, and the other functionals on r²SCAN's. Each member has its own lowest route, so the partner atoms can differ, as well as what the series changes. A route has a start and an end. Each is this route's own local minimum, with the reactants or the products side by side, and their lowest form can lie well under it. A site alone was relaxed once from the clean stack's structure, with no search for lower forms. Against 10 measured activation energies of H₂'s reaction with dangling bonds and of the H's loss, with zero-point terms, HSE06 was 0.35 eV off on average (16% of their size). That missed our marks, but beat predicting no change between like cases. The others' mean misses were: HISS 0.36 eV (17%), r²SCAN 0.39 eV (18%). At the Si and Ge of a channel, its barriers counted from H₂ in the gas were on average 0.33 eV too low (21%), and its energies to free an H atom 0.48 eV too high (18%). Some of the measured barriers count from H₂ dissolved in the oxide, which could move that first error by 0.1 eV (6%) either way. Those are all in Si, SiGe, SiC or SiO₂, and no other material's, passivant's or step's energy was checked."], "members": [{"member": "a dangling bond on Si, backed by three O, at H127, 4.3 Å into the amorphous SiO₂ from interface 2, strained Si₀.₇₅Ge₀.₂₅(110) under SiO₂", "note": "In HSE06 and r²SCAN the program warned that an end may lie above its minimum, which would make the barrier from it too low. In HSE06 and r²SCAN the top still has the start's bonds unstretched. They change between other images, where a top of their own wasn't climbed, and could be higher.", "HSE06": -0.12, "HISS": -0.28, "LC-ωPBE": -0.21, "r²SCAN": -0.22, "r²SCAN+rVV10": -0.43, "RPBE": 0.53}, {"member": "a dangling bond on Si, backed by three Si (a centre of the Pb family), at H121, 0.9 Å into the Si₀.₇₅Ge₀.₂₅ from interface 1, strained Si₀.₇₅Ge₀.₂₅(110) under SiO₂", "note": "In HSE06 and r²SCAN the H that is given off ends bonded to Si112, and not as a free atom.", "HSE06": 0.83, "HISS": 0.71, "LC-ωPBE": 0.68, "r²SCAN": 0.72, "r²SCAN+rVV10": 0.5, "RPBE": 1.33}, {"member": "a dangling bond on Si, backed by two O and one Si, at H123, 1.4 Å into the amorphous SiO₂ from interface 1, strained Si₀.₇₅Ge₀.₂₅(110) under SiO₂", "HSE06": 0.51, "HISS": 0.36, "LC-ωPBE": 0.34, "r²SCAN": 0.4, "r²SCAN+rVV10": 0.18, "RPBE": 1.11}], "agreement": {"margin": 0.05, "all methods": {"on_each_member's_sign": {"agree": 2, "disagree": 1}, "on_each_pair's_order": {"agree": 3, "disagree": 0}}, "HISS against HSE06": {"on_each_member's_sign": {"agree": 3, "disagree": 0}, "on_each_pair's_order": {"agree": 3, "disagree": 0}, "mean_difference": -0.143, "mean_absolute_difference_as_percent_of_the_mean_size": 29.5, "mean_absolute_difference_in_changes_between_members_as_percent_of_their_mean_size": 4.2}, "LC-ωPBE against HSE06": {"on_each_member's_sign": {"agree": 3, "disagree": 0}, "on_each_pair's_order": {"agree": 3, "disagree": 0}, "mean_difference": -0.137, "mean_absolute_difference_as_percent_of_the_mean_size": 28.1, "mean_absolute_difference_in_changes_between_members_as_percent_of_their_mean_size": 8.4}, "r²SCAN against HSE06": {"on_each_member's_sign": {"agree": 3, "disagree": 0}, "on_each_pair's_order": {"agree": 3, "disagree": 0}, "mean_difference": -0.107, "mean_absolute_difference_as_percent_of_the_mean_size": 21.9, "mean_absolute_difference_in_changes_between_members_as_percent_of_their_mean_size": 1.1}, "r²SCAN+rVV10 against HSE06": {"on_each_member's_sign": {"agree": 3, "disagree": 0}, "on_each_pair's_order": {"agree": 3, "disagree": 0}, "mean_difference": -0.323, "mean_absolute_difference_as_percent_of_the_mean_size": 66.4, "mean_absolute_difference_in_changes_between_members_as_percent_of_their_mean_size": 2.1}, "RPBE against HSE06": {"on_each_member's_sign": {"agree": 2, "disagree": 1}, "on_each_pair's_order": {"agree": 3, "disagree": 0}, "mean_difference": 0.583, "mean_absolute_difference_as_percent_of_the_mean_size": 119.9, "mean_absolute_difference_in_changes_between_members_as_percent_of_their_mean_size": 15.8}}}]}